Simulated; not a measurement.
{"formula": "CoPt2", "space_group": "I4/mmm", "property": "orbital make-up of the electronic states", "method": {"name": "r²SCAN, with Löwdin's projections of the states", "program": "our DFT code", "known_error": "In our tests on 61 crystals, our DFT code and VASP agreed within 0.05 eV on a centre and 1 point on a share nine times in ten, but another choice of orbitals often changes a share by 10 to 60% of itself, and typically moves a centre by 0.1 eV, or by 0.3 for an early metal's d and 0.7 for a metal's p."}, "notes": ["Our DFT code projects the states on free atoms' orbitals, made orthogonal by Löwdin's method, and our own script averages over energy, so counts and shares are approximate.", "A shell's centre is the mean energy of the middle 80% of its filled states, over all its element's atoms, and its marks are the means around their 10% and 90% points. Its count includes its share of the bonds, so a formally empty shell has one too.", "Energies are from the Fermi level, and states are counted down to −12 eV. A shell may have gaps between its marks, so its centre is a mean and needn't be a level. Weight in a distant band can pull a mark far out, and the centre too.", "Densities of states are of both spins, and are converged to about 5%, except beside narrow peaks and in dips. Those at the Fermi level are averaged over about 0.1 eV, so beside a steep edge they take in its tail.", "The rest of the states lies in shells that aren't named, such as most elements' outer s, or in no orbital, as between the atoms. Most metals' empty p shells aren't projected on, so their neighbours' counts and shares take in part of that weight.", "These states are calculated without spin–orbit coupling, which would split Pt 5d.", "The remaining notes are on the crystal's structure and ground state.", "r²SCAN can give a metal moments that are too large, or that the real one lacks, and can choose the wrong order."], "values": {"filled_shells": {"Co 3d": {"electrons_per_atom": 7.6, "centre_eV": -2.89, "lower_mark_eV": -5.3, "upper_mark_eV": -0.7}, "Pt 5d": {"electrons_per_atom": 9.0, "centre_eV": -3.51, "lower_mark_eV": -6.1, "upper_mark_eV": -1.0}}, "states_at_the_fermi_level_per_eV_per_atom": 0.63, "mean_states_per_eV_per_atom_in_ranges_from_the_fermi_level": {"−1.5 to 0 eV": 1.24, "−0.3 to 0 eV": 0.65, "0 to 0.3 eV": 0.79, "0 to 1.5 eV": 0.8}, "shares_at_the_fermi_level_percent": {"Co 3d": 48, "Pt 5d": 40, "the rest": 13}, "states_at_the_fermi_level_per_eV_per_atom_of_its_element": {"Co 3d": 0.9, "Pt 5d": 0.37}}, "structure": {"cell": {"a": 2.712, "c": 11.438}, "sites": [["Co", "2a", 0, 0, 0], ["Pt", "4e", 0, 0, 0.3426]], "relaxed_in": "r²SCAN", "starting_structure": "a calculated one from the Alexandria database"}, "ground_state": {"method": "r²SCAN", "program": "our DFT code", "energy_above_hull_meV_per_atom": 0, "magnetic_order": "ferromagnetic"}, "notes_on_the_results": {"notes": ["Within 1.5 eV of the Fermi level the density of states, per eV and atom and averaged over about 0.1 eV, is highest (1.70) at the lower end of that range. Within 1.5 eV of the Fermi level it is lowest (0.41) at the upper end of that range."]}, "run_times": {"this_property": ["Our DFT code, r²SCAN single point with density of states (3 atoms, 13×13×13 k-mesh, 25×25×25 k-mesh for the density of states, spin-polarised): 19 s on 16 vCPUs (AMD EPYC)."]}}